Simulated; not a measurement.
{"formula": "CuSO4", "space_group": "Pnma", "property": "relaxed structure and ground state", "method": {"name": "r²SCAN+D3", "program": "dft", "in_general": "The crystal is relaxed with density functional theory in a plane-wave PAW code, using r²SCAN+D3, with spin. That is r²SCAN, a meta-GGA functional, with the D3(BJ) correction for dispersion forces. DFT starts from a learned potential's guess (PET-MAD or PET-OMat) where that lies near the starting structure, and from the starting structure too where the guess goes far. A few collinear magnetic orders are tried wherever a moment survives, and the relaxation keeps the starting symmetry unless such an order lowers it. All this is at 0 K, for perfectly ordered crystals, without zero-point energy, spin–orbit coupling or a Hubbard U. D3 adds an attraction between pairs of atoms, whose strength goes by their elements and their numbers of neighbours. It is used with Becke–Johnson damping and without its three-body term. D4 has one, but its pair terms differ too, since they depend on charges and have other fitted numbers. In the binding between layers, chains or molecules, that difference outweighed the triples in about half of 38 crystals that we compared. For some elements the pairs' strength can change abruptly with the number of neighbours, which put steps of up to 75 meV per atom in the energies of their measured crystals as we scaled the cells. Such steps turned up with Cr, Mn, Fe, Co, Ni, Ge, Mo, Tc, Ru, Pd, In, Sn, W, Re, Tl and Pb, though seldom with some of them."}, "values": {"volume_Å3_per_atom": 11.19, "density_g_per_cm3": 3.95, "formation_energy_eV_per_atom": -1.233, "band_gap_eV": 1.14, "least_direct_gap_eV": 1.29, "magnetic_order": "antiferromagnetic", "net_spin_moment_μB_per_formula_unit": 0.0, "largest_atomic_spin_moment_μB": 0.71}, "structure": {"cell": {"a": 8.376, "b": 6.619, "c": 4.842}, "sites": [["Cu", "4a", 0, 0, 0], ["S", "4c", 0.184, 0.25, 0.4499], ["O", "4c", 0.1333, 0.25, 0.7366], ["O", "4c", 0.3663, 0.25, 0.4313], ["O", "8d", 0.1323, 0.0639, 0.3099]], "relaxed_in": "r²SCAN+D3", "starting_structure": "a measured one from the Crystallography Open Database", "before_relaxation": {"space_group": "Pnma", "cell": {"a": 8.409, "b": 6.709, "c": 4.833}, "sites": [["Cu", "4a", 0, 0, 0], ["S", "4c", 0.1836, 0.25, 0.4498], ["O", "4c", 0.1293, 0.25, 0.7353], ["O", "4c", 0.3646, 0.25, 0.4385], ["O", "8d", 0.1328, 0.0674, 0.3083]]}}, "measured": ["Measured at an unlisted temperature: a = 8.409 Å, b = 6.709 Å and c = 4.833 Å (Wildner and Giester, Mineralogy and Petrology, 1988; COD 9009830). The relaxed volume is 1.6% smaller. In the measured cell, the relaxed fractional coordinates put every atom within 0.04 Å of its measured place."], "notes_on_the_results": {"notes": ["Relaxed CuSO₄: space group Pnma, 24 atoms in the primitive cell, 11.19 Å³ per atom, 3.95 g/cm³", "Neighbours: Cu has 6 O (2 at 1.91, 2 at 2.03 and 2 at 2.37 Å) [CuO₆ octahedron, uneven bonds, angles 77 to 103°]. S has 4 O (1 at 1.45, 2 at 1.47 and 1 at 1.53 Å). O1 has 1 S at 1.45 Å and 2 Cu at 2.37 Å. O2 has 1 S at 1.53 Å and 2 Cu at 2.03 Å. O3 has 1 S at 1.47 Å and 1 Cu at 1.91 Å (S–O–Cu 136°). The shortest Cu–Cu distance is 3.31 Å.", "Formation energy: −1.233 eV per atom, from fcc Cu (space group Fm-3m), orthorhombic S₈ (space group Fddd) and O₂ molecules.", "Magnetism: antiferromagnetic, with no net moment. Spins are opposed in all of the Cu–Cu pairs at 3.31 Å. The spins form alternating (010) layers, 3.3 Å apart. The moments within atomic spheres, whose radii are about 0.4 of each atom's shortest bond and so grow with it, are Cu ±0.71, O3 ±0.03 μB.", "This is the lowest state found from 16 collinear starts. On the structure relaxed from parallel spins, rougher runs with fewer k-points give the states these energies in meV per Cu, by the share of Cu–Cu pairs that are opposed: this order (all at 3.30 Å and none at 4.84 Å), −12.6; all at 3.30 Å and 2/3 at 4.84 Å, −11.6; half at 3.30 Å and 2/3 at 4.84 Å, −10.2; all at 3.30 Å and 1/3 at 4.84 Å, −9.2; parallel, 0. With each relaxed and with the full k-points, this state lies 13.4 meV per Cu below parallel spins. The list leaves out further states, from −8.0 up.", "Band gap (r²SCAN+D3): 1.14 eV, indirect, from a point near k = (0, 0, 0.43) to the zone-boundary point k = (0, 0.5, 0). The least direct gap is 1.29 eV, at a point near k = (0.17, 0.19, 0). Here k is in the reciprocal axes of the conventional cell."]}, "run_times": {"this_calculation": ["r²SCAN+D3 single point, 7 runs (24 atoms): from 11 s (54 k-points, light settings) to 30 s (60 k-points, spin-polarised, light settings) on 4 vCPUs (AMD EPYC), summing to 3.0 min.", "r²SCAN+D3 single point, 17 runs (spin-polarised): from 7 s (24 atoms, 54 k-points, light settings) to 48 s (48 atoms, 30 k-points, light settings) on 16 vCPUs, summing to 6.2 min.", "r²SCAN+D3 relaxation, 2 runs (24 atoms, spin-polarised): 31 s (36 k-points, 6 steps) and 2.3 min (72 k-points, 9 steps) on 16 vCPUs.", "r²SCAN+D3 single point with band energies, 3 runs (24 atoms, 144 k-points, spin-polarised): from 27 s (bands at 56 k-points) to 49 s (bands at 9 k-points) on 16 vCPUs, summing to 1.7 min.", "s-dftd3, D3 dispersion energies at several volumes (24 atoms): 1 s on 4 vCPUs (AMD EPYC).", "Together these used 3.1 vCPU-hours."]}}